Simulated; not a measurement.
{"formula": "K2TaCl6", "space_group": "Fm-3m", "property": "effective masses", "method": {"name": "r²SCAN+rVV10 without spin–orbit coupling or phonons, as the bare bands' conductivity masses, averaged over each edge's carriers at 300 K", "program": "The DFT code and BoltzTraP2 26.3.1", "known_error": "We have no test on magnets or on bands as narrow as its holes', whose masses depend strongly on the functional, and whose real carriers often hop as small polarons."}, "notes": ["The distance to the next band is the least at one k-point, among the states within 0.1 eV of the edge.", "The masses are averaged over magnetic domains.", "A density-of-states mass is that of one band with both spins which would hold as many carriers.", "Spin–orbit coupling on its heavy atoms can change the masses markedly.", "The moments are held in their order, which a real crystal may have lost at 300 K. Another order, even of nearly the same energy, can halve or double a heavy mass.", "Coordinates of k are in the reciprocal axes of the conventional cell.", "The remaining notes are on the crystal's structure and ground state.", "A real form can lie above another if it is made at high pressure or temperature. DFT can also misrank two forms, as r²SCAN puts rutile above anatase, and hcp Co above bcc.", "Without a U, the gap in r²SCAN+rVV10 of a compound with moments on an open d shell can be several times too narrow.", "The magnetic orders were compared without spin–orbit coupling, which is strong on Ta, and can change which is lowest.", "r²SCAN+rVV10 can choose the wrong magnetic order, or give one to a crystal that really has none."], "caution": "Some of these results are doubtful; see the notes after them.", "values": {"electron_mass_mₑ": 1.8, "electron_density_of_states_mass_mₑ": 1.8, "effective_density_of_conduction_states_at_300_K_per_cm3": 6.2e+19, "conduction_bottom_at": "Γ", "distance_to_the_next_conduction_band_of_its_spin_eV": 0.0, "distance_to_the_conduction_bottom_of_the_other_spin_eV": 0.41, "hole_mass_mₑ": 3.7, "hole_density_of_states_mass_mₑ": 6.4, "effective_density_of_valence_states_at_300_K_per_cm3": 4.1e+20, "valence_top_at": "near k = (0.94, 0.5, 0.05)", "distance_to_the_next_valence_band_of_its_spin_eV": "over 3", "distance_to_the_valence_top_of_the_other_spin_eV": "over 3"}, "structure": {"cell": {"a": 9.799}, "sites": [["K", "8c", 0.25, 0.25, 0.25], ["Ta", "4a", 0, 0, 0], ["Cl", "24e", 0.2454, 0, 0]], "relaxed_in": "r²SCAN+rVV10", "starting_structure": "a measured one from the Crystallography Open Database"}, "ground_state": {"method": "r²SCAN+rVV10", "program": "dft", "energy_above_hull_meV_per_atom": 7, "magnetic_order": "ferromagnetic"}, "notes_on_the_results": {"notes": ["Two bands of one spin meet at the conduction bottom.", "Holes, whose edge lies at a point near k = (0.94, 0.5, 0.05): 3.70 mₑ in all directions. Their density-of-states mass, that of one band with both spins which would hold as many carriers as all their valleys do, is 6.44 mₑ. At the edge's own wavevector, the next band of its spin lies 3.49 eV lower. Among the states within 0.1 eV of the edge, that vertical distance falls to about 3.10 eV. The other spin's edge lies about 3.09 eV lower.", "The gap of these bands, 0.20 eV, is well under HSE06's, 1.17, so their edges may be other states than the real ones, or have other shapes.", "The remaining notes are on the crystal's structure and ground state.", "Its volume ends 6% smaller than in the measured structure from which it began, which is beyond the usual error.", "Another structure of this formula, one built by analogy with a form of K₂NbCl₆, in space group P4/mnc, lies 6 meV per atom below the crystal.", "A distortion to a lower symmetry strains the crystal by up to 1.4% and shifts atoms by up to 0.01 Å, which is averaged out in the structure that is given."]}, "run_times": {"this_property": ["r²SCAN+rVV10 single point with band energies, 6 runs (9 atoms, 243 k-points, spin-polarised): from 8 s (bands at 32 k-points) to 27 s (bands at 320 k-points) on 16 vCPUs (AMD EPYC), summing to 1.9 min.", "BoltzTraP2, band interpolation and Boltzmann transport (9 atoms, 5 bands, 449 irreducible k-points): 8 s on 4 vCPUs (AMD EPYC).", "Together these used 30 vCPU-minutes."]}}